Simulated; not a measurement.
{"formula": "SnGeS2", "space_group": "Pm", "property": "spin–orbit splittings at the band edges", "method": {"name": "r²SCAN with spin–orbit coupling", "program": "dft", "known_error": "In our tests on 11 semiconductors with no atom heavier than tellurium, r²SCAN's split-off energies were typically 5% under the measured ones (in Carrier and Wei, arXiv:cond-mat/0403409), while its gaps are usually too narrow, and its spin splittings have had only one test against measurement (Sakano et al., arXiv:1205.3005)."}, "notes": ["The bands, and so the gap, were made self-consistent with spin–orbit coupling, with no atom moved.", "Coordinates of k are in the reciprocal axes of the conventional cell."], "caution": "Some of these results are doubtful; see the notes after them.", "structure": {"cell": {"a": 4.639, "b": 3.766, "c": 5.679, "beta": 110.28}, "sites": [["Sn", "1a", 0, 0, 0], ["Ge", "1b", 0.4666, 0.5, 0.6501], ["S", "1a", 0.1132, 0, 0.496], ["S", "1b", 0.4025, 0.5, 0.0628]], "relaxed_in": "r²SCAN+rVV10", "starting_structure": "a calculated one from the Alexandria database"}, "values": {"r²SCAN_gap_without_the_coupling_eV": 0.23, "r²SCAN_gap_with_the_coupling_eV": 0.21, "valence_top_at": "near k = (0.41, 0, −0.62)", "conduction_bottom_at": "zone-boundary point k = (0, 0.5, 0)", "valence_spin_splitting_meV": 15, "conduction_spin_splitting_meV": 0, "conduction_spin_splitting_coefficient_α_eV_Å": 0.17}, "ground_state": {"method": "r²SCAN+rVV10", "program": "dft", "energy_above_hull_meV_per_atom": 53, "magnetic_order": "none"}, "notes_on_the_results": {"notes": ["r²SCAN's gap with the coupling, 0.21 eV, is well under HSE06's with spin–orbit coupling, 0.43, which can make the spin splittings many times too large.", "Without the coupling, neither edge is a threefold level that lies clear of the other bands, so no split-off energy is given.", "Spins at the valence edge: the band's two branches lie 15 meV apart, with their spins along [0 1 0]. The edge is a valley away from the k-points at which time reversal makes them meet, so it has no linear coefficient. Of such points the band comes nearest to the edge at the zone-boundary point k = (0.5, 0, −0.5), 153 meV lower, near which its branches part by 2αk, with α of 0.11 eV Å across [3 0 2] and next to nothing along it.", "Spins at the conduction edge: the band's two branches lie within 1 meV of each other. Near the zone-boundary point k = (0, 0.5, 0) they part by 2αk, with a linear coefficient α of 0.17 eV Å along [0 1 0] and next to nothing across it. The spins keep mostly to one axis, along [2 0 −3]. Their component along it makes up 100% of their squared length, with each direction of k weighted by its splitting squared. Rashba's pattern makes up 45% of the spins' squared length, with the same weights.", "The remaining notes are on the crystal's structure and ground state.", "Another structure of this formula, one from OQMD in space group Pmc2_1, lies 32 meV per atom below the crystal.", "In r²SCAN+rVV10, a gap as narrow as this crystal's is often half the real one, or less."]}, "run_times": {"this_property": ["r²SCAN single point, 2 runs (4 atoms): 6 s (100 k-points) and 10 s (420 k-points) on 4 vCPUs (AMD EPYC).", "r²SCAN single point with band energies, 4 runs (4 atoms, 240 k-points): from 8 s (bands at 11 k-points) to 15 s (bands at 353 k-points) on 4 vCPUs (AMD EPYC), summing to 41 s.", "r²SCAN+SOC single point with band energies (4 atoms, 160 k-points, with a search for the band edges over many further k-points): 12 s on 16 vCPUs (AMD EPYC).", "Together these used 7.0 vCPU-minutes."]}}